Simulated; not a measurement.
{"series": "Loss of NHMe2 from MCl2(NHMe2) as a neutral molecule, in the gas", "what_changes": "the central atom, M", "about": "These values are gathered from the members' own records, and the series may have further members that aren't given here. A pair of members is compared in the methods that have both. The methods disagree on it if two put it in opposite orders, each by more than any stated margin, and it's otherwise too close to tell if one is within that margin. Signs are counted likewise. A percentage is null where the mean size is within the margin. Agreement between methods doesn't show that they're right.", "quantities": [{"quantity": "the reaction's enthalpy at 298 K, in kJ/mol", "methods_and_checks": ["Single points, in Gaussian bases, on PBE0-D3(BJ) structures, with shared vibrational and spin–orbit terms. CCSD(T) is in a triple-zeta basis, with MP2's correction to quadruple zeta. A member may never have been made. The check that follows covers only the members that are marked as within it. On 25 measured binding enthalpies of neutral ligands (mostly CO on transition metals, and amines and ethers on group 13), ωB97M-V is off by a mean of 13 kJ/mol (12%), and misses the marks that were set beforehand."], "members": [{"member": "CoCl2(NHMe2)", "note": "It's within the check.", "ωB97M-V": 119.9, "PBE0-D3(BJ)": 122.7, "r²SCAN-D4": 123.8, "ωB97M(2)": 125.6, "CCSD(T)": 135.4}, {"member": "NiCl2(NHMe2)", "note": "It's within the check. The DFT code warned of NiCl2 in CCSD(T) (reference not lowest), so that method's value is less sure.", "ωB97M-V": 137.8, "PBE0-D3(BJ)": 137.3, "r²SCAN-D4": 138.5, "ωB97M(2)": 143.6, "CCSD(T)": 149.8}, {"member": "ZnCl2(NHMe2)", "ωB97M-V": 100.5, "PBE0-D3(BJ)": 100.6, "r²SCAN-D4": 104.1, "ωB97M(2)": 105.4, "CCSD(T)": 113.3}, {"member": "SiCl2(NHMe2)", "ωB97M-V": 115.9, "PBE0-D3(BJ)": 122.8, "r²SCAN-D4": 120.5, "ωB97M(2)": 119.2, "CCSD(T)": 117.7}, {"member": "GeCl2(NHMe2)", "ωB97M-V": 111.2, "PBE0-D3(BJ)": 113.7, "r²SCAN-D4": 115.2, "ωB97M(2)": 114.7, "CCSD(T)": 113.7}, {"member": "SnCl2(NHMe2)", "ωB97M-V": 112.4, "PBE0-D3(BJ)": 111.8, "r²SCAN-D4": 113.7, "ωB97M(2)": 114.5, "CCSD(T)": 113.7}], "agreement": {"margin": 4.0, "all methods": {"on_each_member's_sign": {"agree": 6, "disagree": 0}, "on_each_pair's_order": {"agree": 9, "disagree": 0, "too_close_to_tell": 6}}, "PBE0-D3(BJ) against ωB97M-V": {"on_each_member's_sign": {"agree": 6, "disagree": 0}, "on_each_pair's_order": {"agree": 12, "disagree": 0, "too_close_to_tell": 3}, "mean_difference": 1.87, "mean_absolute_difference_as_percent_of_the_mean_size": 1.9, "mean_absolute_difference_in_changes_between_members_as_percent_of_their_mean_size": 23.0}, "r²SCAN-D4 against ωB97M-V": {"on_each_member's_sign": {"agree": 6, "disagree": 0}, "on_each_pair's_order": {"agree": 12, "disagree": 0, "too_close_to_tell": 3}, "mean_difference": 3.02, "mean_absolute_difference_as_percent_of_the_mean_size": 2.6, "mean_absolute_difference_in_changes_between_members_as_percent_of_their_mean_size": 12.9}, "ωB97M(2) against ωB97M-V": {"on_each_member's_sign": {"agree": 6, "disagree": 0}, "on_each_pair's_order": {"agree": 12, "disagree": 0, "too_close_to_tell": 3}, "mean_difference": 4.22, "mean_absolute_difference_as_percent_of_the_mean_size": 3.6, "mean_absolute_difference_in_changes_between_members_as_percent_of_their_mean_size": 12.5}, "CCSD(T) against ωB97M-V": {"on_each_member's_sign": {"agree": 6, "disagree": 0}, "on_each_pair's_order": {"agree": 9, "disagree": 0, "too_close_to_tell": 6}, "mean_difference": 7.65, "mean_absolute_difference_as_percent_of_the_mean_size": 6.6, "mean_absolute_difference_in_changes_between_members_as_percent_of_their_mean_size": 52.5}}}, {"quantity": "the length of the bond that breaks, in Å", "methods_and_checks": ["Relaxed in PBE0-D3(BJ), in the DFT code. On 33 measured gas-phase bond lengths, PBE0-D3(BJ) is off by a mean of 0.009 Å (0.5%), and passes the marks that were set beforehand."], "members": [{"member": "CoCl2(NHMe2)", "PBE0-D3(BJ)": 2.064}, {"member": "NiCl2(NHMe2)", "PBE0-D3(BJ)": 2.024}, {"member": "ZnCl2(NHMe2)", "PBE0-D3(BJ)": 2.097}, {"member": "SiCl2(NHMe2)", "PBE0-D3(BJ)": 2.027}, {"member": "GeCl2(NHMe2)", "PBE0-D3(BJ)": 2.164}, {"member": "SnCl2(NHMe2)", "PBE0-D3(BJ)": 2.36}]}]}